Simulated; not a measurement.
{"formula": "TaCoAl", "space_group": "P-62m", "property": "relaxed structure and formation energy", "method": {"name": "r²SCAN", "program": "dft", "known_error": "On magnetic metals in our tests, it missed measured formation enthalpies by 0.08 eV per atom and volumes by 2% on average. Its competing phases and elements may have used any of our builds. Put on one zero, their energies agreed within 0.13 meV per atom in nine of ten, but about one magnetic run in fifty ended in another state."}, "notes": ["A learned potential took the relaxation's first steps, and DFT finished it. No distortion of lower symmetry was looked for, except any that an order of spins or orbitals brings, so the crystal may be unstable against one.", "The values with spin–orbit coupling rest on a further run, with no atom moved and the spins started along c. All the others leave it out.", "The hull is built from a list of measured and predicted phases of these elements, in the same method. Most of those were relaxed by a learned potential and then loosely by DFT, which in a few left the potential's cell as it was.", "In our tests the cohesive energies of 22 transition metals missed by 0.4 eV per atom on average, and a compound carries its elements' errors in proportion.", "The states at the Fermi level are averaged over about 0.1 eV.", "A label such as Co1 counts that element's sites, in the structure's order.", "The formation energy is relative to bcc Ta, ferromagnetic fcc Co (lower in r²SCAN than its usual form) and fcc Al.", "Our list of phases has no other structure of this formula, so none was compared.", "r²SCAN puts the magnetic metals Cr, Fe and Co too low in energy beside many of their compounds, so one that has been made can seem unstable, most of all where that element is among its competing phases. In our tests, the formation energies of CoSb, Co₂P, Zr₂Co, HfCo₂, FeGe, FeSi and Cr₃Si lay about 0.1 to 0.2 eV per atom above measured ones, but those of Pt's alloys with Cr or Fe (CrPt₃, FePt, FePt₃ and Fe₃Pt) lay about as far below.", "r²SCAN can give a metal moments that are too large, or that the real one lacks, and can choose the wrong order."], "values": {"formation_energy_eV_per_atom": -0.345, "energy_above_hull_meV_per_atom": 109, "cohesive_energy_eV_per_atom": 5.77, "band_gap_eV": 0.0, "states_at_fermi_level_per_eV_per_atom": 0.13, "unenhanced_sommerfeld_coefficient_mJ_per_K2_per_mol_of_atoms": 0.3, "density_g_per_cm3": 10.44, "volume_Å3_per_atom": 14.15, "magnetic_order": "ferromagnetic", "kind_of_order_is_decided_in_this_method": true, "net_moment_μB_per_formula_unit": 1.0, "formation_energy_with_spin_orbit_eV_per_atom": -0.347, "band_gap_with_spin_orbit_eV": 0.0, "states_at_fermi_level_with_spin_orbit_per_eV_per_atom": 0.14, "dimensions_of_bonding": 3, "is_polar": false, "nearest_neighbours_Å": {"Co–Al": 2.41, "Ta–Co": 2.63}, "neighbours": {"Ta": "5 Co (4 at 2.63 and 1 at 2.71 Å), 6 Al (2 at 2.82 and 4 at 2.85 Å) and 2 Ta at 3.05 Å", "Co1": "6 Al at 2.41 Å and 3 Ta at 2.71 Å", "Co2": "3 Al at 2.57 Å, 6 Ta at 2.63 Å and 2 Co at 3.05 Å", "Al": "4 Co (2 at 2.41 and 2 at 2.57 Å), 6 Ta (2 at 2.82 and 4 at 2.85 Å) and 2 Al at 3.05 Å"}, "lowest_mixture_of_other_formulas": [{"formula": "Co2TaAl", "space_group": "Fm-3m", "share_of_atoms": 0.571, "formation_energy_eV_per_atom": -0.5, "structure_is_from": "the Materials Project"}, {"formula": "Ta2CoAl3", "space_group": "P6_3/mmc", "share_of_atoms": 0.286, "formation_energy_eV_per_atom": -0.436, "structure_is_from": "OQMD"}, {"formula": "Ta2Al", "space_group": "P4_2/mnm", "share_of_atoms": 0.143, "formation_energy_eV_per_atom": -0.302, "structure_is_from": "the Materials Project"}], "energy_above_that_mixture_meV_per_atom": 109}, "structure": {"cell": {"a": 6.939, "c": 3.054}, "sites": [["Ta", "3f", 0.3908, 0, 0], ["Co", "1a", 0, 0, 0], ["Co", "2d", "1/3", "2/3", 0.5], ["Al", "3g", 0.7321, 0, 0.5]], "relaxed_in": "r²SCAN", "before_relaxation": {"source": "a calculated one from the Alexandria database", "space_group": "P-62m", "cell": {"a": 6.736, "c": 3.278}, "sites": [["Ta", "3f", 0.399, 0, 0], ["Co", "1a", 0, 0, 0], ["Co", "2d", "1/3", "2/3", 0.5], ["Al", "3g", 0.7417, 0, 0.5]]}}, "notes_on_the_results": {"notes": ["It has no gap, as the valence and conduction bands overlap, by at least 0.50 eV.", "With spin–orbit coupling it has no gap, as the valence and conduction bands, of both spins together, overlap by at least 0.34 eV. Without it there is none, as they overlap by at least 0.41 eV. The two overlaps come from different k-points, so a change in them needn't all be the coupling's."]}, "run_times": {"relaxation_and_ground_state": ["The learned potential PET-OMat, first guess at the structure, which DFT may not use (9 atoms): 10 s on 4 vCPUs (AMD EPYC).", "r²SCAN single point, 14 runs: from 10 s (9 atoms, 468 k-points, light settings) to 42 s (9 atoms, 784 k-points, spin-polarised) on 4 vCPUs (AMD EPYC), summing to 6.0 min.", "r²SCAN single point, 7 runs (spin-polarised): from 16 s (18 atoms, 6×6×6 k-mesh, light settings) to 72 s (36 atoms, 192 k-points) on 16 vCPUs (AMD EPYC), summing to 4.0 min.", "r²SCAN relaxation, 6 runs (spin-polarised): from 10 s (9 atoms, 324 k-points, 2 steps) to 75 s (18 atoms, 144 k-points, 8 steps) on 16 vCPUs (AMD EPYC), summing to 4.2 min.", "r²SCAN single point, 4 runs (18 atoms, spin-polarised, light settings): from 55 s (252 k-points) to 1.9 min (324 k-points) on 16 vCPUs (AMD EPYC), summing to 5.6 min.", "r²SCAN single point with band energies, 2 runs (9 atoms, 784 k-points, spin-polarised): 19 s (bands at 172 k-points) and 30 s (bands at 480 k-points) on 16 vCPUs (AMD EPYC).", "r²SCAN single point with band energies, 2 runs (9 atoms, 784 k-points, spin-polarised): 30 s (bands at 15 k-points) and 38 s (bands at 26 k-points) on 4 vCPUs (AMD EPYC).", "r²SCAN single point with density of states (9 atoms, 250 k-points, 2,000-point k-mesh for the density of states, spin-polarised): 14 s on 16 vCPUs (AMD EPYC).", "r²SCAN+SOC single point with density of states (9 atoms, 250 k-points, 2,000-point k-mesh for the density of states): 34 s on 16 vCPUs (AMD EPYC).", "r²SCAN+SOC single point with band energies (9 atoms, 250 k-points, bands at 17 k-points): 19 s on 16 vCPUs (AMD EPYC).", "Together these used 4.7 vCPU-hours."]}}